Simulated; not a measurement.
{"formula": "MnO2", "space_group": "Pnma", "property": "effective masses", "method": {"name": "r²SCAN+U without spin–orbit coupling or phonons, as the bare bands' conductivity masses, averaged over each edge's carriers at 300 K", "program": "The DFT code and BoltzTraP2 26.3.1"}, "notes": ["A carrier's mass is the harmonic mean over directions.", "The distance to the next band is the least at one k-point, among the states within 0.1 eV of the edge.", "The moments are held in their order, which a real crystal may have lost at 300 K. Another order, even of nearly the same energy, can halve or double a heavy mass.", "These masses can depend strongly on the U, and with the same U two codes differed by a quarter in one of our tests. Real carriers in such a crystal may hop as small polarons, which are left out.", "Coordinates of k are in the reciprocal axes of the conventional cell.", "The remaining notes are on the crystal's structure and ground state.", "In our tests on oxides, the gap in r²SCAN with a U missed measured ones by 0.5 eV on average, and was about as often too wide as too narrow.", "r²SCAN+U can choose the wrong magnetic order, or give one to a crystal that really has none."], "caution": "Some of these results are doubtful; see the notes after them.", "values": {"electron_mass_mₑ": 3.1, "electron_masses_by_direction_mₑ": {"along b": 1.5, "along c": 4.3, "along a": 12}, "electron_density_of_states_mass_mₑ": 3.9, "effective_density_of_conduction_states_at_300_K_per_cm3": 1.9e+20, "conduction_bottom_at": "zone-boundary point k = (0, 0, 0.5)", "distance_to_the_next_conduction_band_of_its_spin_eV": 0.35, "hole_mass_mₑ": 3.7, "hole_masses_by_direction_mₑ": {"along c": 2.5, "along b": 4.1, "along a": 5.6}, "hole_density_of_states_mass_mₑ": 3.4, "effective_density_of_valence_states_at_300_K_per_cm3": 1.6e+20, "valence_top_at": "zone-boundary point k = (0, 0, 0.5)", "distance_to_the_next_valence_band_of_its_spin_eV": 0.36}, "structure": {"cell": {"a": 9.24, "b": 2.863, "c": 4.52}, "sites": [["Mn", "4c", 0.1347, 0.25, 0.0285], ["O", "4c", 0.28, 0.25, 0.3211], ["O", "4c", 0.4655, 0.25, 0.7145]], "relaxed_in": "r²SCAN+U (U = 1.7 eV on Mn)", "starting_structure": "a measured one from the Crystallography Open Database"}, "ground_state": {"method": "r²SCAN+U", "program": "dft", "energy_above_hull_meV_per_atom": 0, "magnetic_order": "antiferromagnetic"}, "notes_on_the_results": {"on_the_method": {"known_error": "We have no test on magnets or on bands as narrow as its electrons' and holes', whose masses depend strongly on the functional and the U, and whose real carriers often hop as small polarons."}}, "run_times": {"this_property": ["r²SCAN+U single point with band energies, 6 runs (12 atoms, 324 k-points, spin-polarised): from 8 s (bands at 1 k-point) to 16 s (bands at 320 k-points) on 16 vCPUs (AMD EPYC), summing to 73 s.", "BoltzTraP2, band interpolation and Boltzmann transport (12 atoms, 8 bands, 435 irreducible k-points): 12 s on 4 vCPUs (Intel Xeon).", "Together these used 20 vCPU-minutes."]}}